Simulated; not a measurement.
{"formula": "Cd2NiTeO6", "space_group": "P2_1/c", "property": "refractive index and optical absorption", "method": {"name": "r²SCAN+U by independent particles, moved to HSE06's gap, without excitons, local fields, phonons or spin–orbit coupling", "program": "dft", "known_error": "We have no test on magnets, and in our tests on 54 other crystals with direct gaps over 1.2 eV, it missed the refractive index measured below the gap by 3% on average."}, "notes": ["In a magnet one shift for all transitions is crude, and those within an ion's own shell, which colour many such crystals, are missing. If p, d or f levels of Te form a band edge, spin–orbit coupling mixes them, which can brighten a weak or forbidden transition, though not one that parity forbids, and can shrink the spread between polarisations.", "The onsets share the error of HSE06's gap. In our tests on 44 magnetic insulators of 3d metals, HSE06 missed the measured gap, mostly an edge of absorption, by 0.7 eV on average, and was usually too wide.", "The remaining notes are on the crystal's structure and ground state.", "In our tests on oxides of divalent Mn or Ni, the gap in r²SCAN with a U was mostly too narrow, by up to 1.8 eV.", "r²SCAN+U can choose the wrong magnetic order, or give one to a crystal that really has none."], "values": {"refractive_index_at_long_wavelengths": 2.05, "electronic_permittivity": 4.21, "refractive_index_at_589_nm": 2.1, "birefringence_at_long_wavelengths": 0.011, "birefringence_at_589_nm": 0.01, "abbe_number": 27, "onset_of_direct_absorption_at_1_per_μm_eV": 3.9, "onset_above_band_gap_eV": 1.04, "onset_of_direct_absorption_at_10_per_μm_eV": 4.43, "direct_absorption_at_589_nm_per_μm": 0, "efficiency_of_an_ideal_solar_cell_0.5_μm_thick_by_direct_absorption_percent": 0.6}, "structure": {"cell": {"a": 5.38, "b": 5.49, "c": 9.4, "beta": 124.59}, "sites": [["Cd", "4e", 0.2339, 0.0465, 0.747], ["Ni", "2a", 0, 0, 0], ["Te", "2d", 0.5, 0, 0.5], ["O", "4e", 0.1581, 0.194, 0.448], ["O", "4e", 0.2521, 0.7123, 0.4392], ["O", "4e", 0.368, 0.0434, 0.2615]], "relaxed_in": "r²SCAN+U (U = 2.4 eV on Ni)", "starting_structure": "a calculated one from the Alexandria database"}, "ground_state": {"method": "r²SCAN+U", "program": "dft", "energy_above_hull_meV_per_atom": 9, "magnetic_order": "antiferromagnetic"}, "notes_on_the_results": {"notes": ["Every transition is moved up by 0.96 eV, which makes the least direct gap 2.87 eV, as in HSE06. That is also its band gap.", "The transition across r²SCAN+U's least direct gap is forbidden or nearly so: its Kane energy 2|p|²/m is under 0.01 eV. The first transition at that point whose mean Kane energy is 1 eV or more lies 1.05 eV higher.", "Direct absorption that is under 1 per μm, but can still matter in a thick piece, begins at the least direct gap of 2.87 eV.", "Some polarisation reaches 1 per μm at 3.89 eV, and at 4.01 eV all of them do, a spread of 0.13 eV. The first polarisation lies at 46° from c and the last at 12° from a, 74° apart.", "Up to 10 eV, the mean ε₂, smoothed by 0.1 eV, has peaks of 2.8 at 5.4 eV and 2.8 at 7.8 eV.", "Sunlight (AM1.5G) offers 2.6 mA/cm² above the band gap of 2.87 eV, of which a film 500 nm thick on a mirror, with no reflection at its front, absorbs 0.3. With only the radiative loss of a perfect absorber with that gap, a film's efficiency would be 0.6%."]}, "run_times": {"this_property": ["HSE06 single point (40 atoms, 16 k-points, spin-polarised): 32 s on 32 vCPUs (AMD EPYC).", "r²SCAN+U single point with independent-particle optics (40 atoms, 96 k-points, 345 bands, k·p interpolation between the k-points, spin-polarised): 3.6 min on 16 vCPUs (AMD EPYC).", "r²SCAN+U single point with independent-particle optics (40 atoms, 96 k-points, 1 k-point for the optics, 74 empty bands, spin-polarised): 3.1 min on 16 vCPUs (Intel Xeon).", "Together these used 2.1 vCPU-hours."]}}